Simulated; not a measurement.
{"formula": "Sc4MnRh5", "space_group": "P4/mmm", "property": "magnetic ground state among collinear orders", "method": {"name": "r²SCAN", "program": "dft", "known_error": "On metals of V to Ni other than oxides and halides in our tests, it told rightly whether a magnet has a net moment or is an antiferromagnet in 82 of 96, made strong magnets' net moments 14% too large on average, and gave moments to 13 of 22 that have no magnetic order. Its competing phases and elements may have used any of our builds. Put on one zero, their energies agreed within 0.13 meV per atom in nine of ten, but about one magnetic run in fifty ended in another state."}, "notes": ["The moments are spins alone, and a site's is that within a sphere whose radius is about 0.4 of its atom's shortest bond.", "A label such as Sc1 counts that element's sites, in the structure's order.", "The polarisation is averaged over about 0.1 eV.", "Moments that are too large can reverse the polarisation's sign, as they do in iron.", "In our tests r²SCAN made most magnetic metals' net moments too large, a few by over half. A weak moment can be several times too large, and even a large one may not be real."], "caution": "Some of these results are doubtful; see the notes after them.", "values": {"magnetic_order": "ferromagnetic", "kind_of_order_is_decided_in_this_method": true, "net_moment_μB_per_formula_unit": 4.64, "magnetisation_T": 0.34, "site_moments_μB": {"Sc1": -0.04, "Mn": 4.07, "Rh2": 0.35}, "spin_polarisation_at_fermi_level_percent": 12, "list_of_orders": [{"order": "parallel spins", "energy_meV_per_magnetic_atom": 0}, {"order": "spins opposed in none of the Mn–Mn pairs at 3.19 Å, none at 4.51 Å and all at 15.79 Å", "energy_meV_per_magnetic_atom": 9.5}, {"order": "spins opposed in 1/4 of the Mn–Mn pairs at 3.19 Å, half at 4.51 Å and none at 15.79 Å", "energy_meV_per_magnetic_atom": 21}, {"order": "spins opposed in half of the Mn–Mn pairs at 3.19 Å, half at 4.51 Å and none at 15.79 Å", "energy_meV_per_magnetic_atom": 24}, {"order": "spins opposed in all of the Mn–Mn pairs at 3.19 Å, none at 4.51 Å and all at 15.79 Å", "energy_meV_per_magnetic_atom": 79}]}, "structure": {"cell": {"a": 3.189, "c": 15.769}, "sites": [["Sc", "2g", 0, 0, 0.1915], ["Sc", "2g", 0, 0, 0.3972], ["Mn", "1a", 0, 0, 0], ["Rh", "1d", 0.5, 0.5, 0.5], ["Rh", "2h", 0.5, 0.5, 0.0944], ["Rh", "2h", 0.5, 0.5, 0.2964]], "relaxed_in": "r²SCAN", "starting_structure": "a calculated one from the Alexandria database"}, "ground_state": {"method": "r²SCAN", "program": "dft", "energy_above_hull_meV_per_atom": 20}, "notes_on_the_results": {"notes": ["By their coarse meshes of k-points, the list's energies can be several meV off.", "This is the lowest state found from nine collinear starts. The list's distances and energies, per Mn, are from rougher runs with fewer k-points, on the structure relaxed from parallel spins. With the two compared states relaxed and with the full k-points, the best other state lies 14.7 meV per Mn higher. The list leaves out further states, from +48 up."]}}